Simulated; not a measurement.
{"formula": "Cu2MgSiSeS3", "space_group": "Cm", "property": "point defect", "of": {"defect": "Li on Mg's site"}, "method": {"name": "HSE06 supercell at one k-point, with the atoms held where r²SCAN left them after a search in PBEsol, and corrected for its size", "program": "VASP 6.6.1, with our DFT code for the band gap and the permittivities, and pydefect 0.10.1 for the correction"}, "notes": ["Charges from +1 to −1 were calculated, in a supercell of 48 atoms whose images lie 10.1 Å apart. There, at one mean-value k-point, away from Γ, VASP relaxed eight defect structures with PBEsol, and then, with r²SCAN, the best at each charge that the defect held. A relaxation stops, often at its first step in the second functional, once it is predicted to gain under 4 meV more in the first or 8 meV in the second, and that gain is counted. One that runs out of steps may have up to 50 meV left. The size correction (after Kumagai and Oba) uses a static permittivity of 8.4 to 8.6 by axis.", "Only the nearest neighbours are listed, so longer bonds may be left out.", "The remaining notes are on the crystal's structure and ground state.", "r²SCAN puts Cu's and Ag's filled d levels too high, so such a compound's gap is typically 0.6 to 1.1 eV too narrow, and can close."], "caution": "Some of these results are doubtful; see the notes after them.", "structure": {"cell": {"a": 7.73, "b": 7.718, "c": 6.441, "beta": 126.28}, "sites": [["Cu", "4b", 0, 0.236, 0], ["Mg", "2a", 0.4921, 0, 0.4727], ["Si", "2a", 0.9837, 0, 0.4826], ["Se", "2a", 0.3494, 0, 0.746], ["S", "2a", 0.8867, 0, 0.7336], ["S", "4b", 0.3639, 0.2769, 0.234]], "relaxed_in": "r²SCAN", "starting_structure": "a calculated one from the Open Quantum Materials Database"}, "values": {"host_band_gap_eV": 2.69, "stable_charges": [0, -1], "transition_levels": [{"charges": "0/-1", "above_valence_band_eV": null, "below_conduction_band_eV": null}]}, "ground_state": {"method": "r²SCAN", "program": "our DFT code", "energy_above_hull_meV_per_atom": 15, "magnetic_order": "none"}, "notes_on_the_results": {"notes": ["VASP then ran HSE06 on two of the defect's structures and on the perfect cell, with the atoms held. Those are the states that were stable in r²SCAN or might become so, and the hybrid hasn't tested any other charge. The valence-band top is the perfect cell's highest level, moved by r²SCAN's step from its k-point to the true top, and the gap of 2.7 eV is HSE06's by our DFT code.", "A carrier is widely spread in the hybrid. In so small a cell its exchange with itself and the size correction then make its level too deep, so that isn't settled. In our tests such acceptors came out 0.15 to 0.35 eV deeper than measured.", "As the Fermi level rises through the gap, the defect's charge goes from 0 to −1. (0/−1) isn't settled, and came out 0.27 eV above the valence-band top and 2.42 eV below the conduction-band bottom. No positive state was found to be stable in the gap.", "Counting from the valence-band top, the study from r²SCAN's energies, in the same gap, has (0/−1) shallow, about 0.17 eV from the valence-band top by a hydrogen-like model.", "At a charge of −1, it has 3 S at 2.44 Å and 1 Se at 2.53 Å, where Mg had 3 S at 2.47 Å and 1 Se at 2.57 Å. At a charge of 0, with one unpaired electron, it has 3 S at 2.43 Å and 1 Se at 2.53 Å, where Mg had 3 S at 2.47 Å and 1 Se at 2.57 Å.", "At a charge of 0 a carrier has a wide orbital, which in so small a cell gains up to 0.14 eV too much by exchange with itself, so it may be bound that much less.", "HSE06 often makes so wide a gap too narrow, by a few tenths of an eV or, in the widest, by over 2 eV, so levels may lie further from one edge or both than is given, and one just inside the true gap may be missed."], "on_the_method": {"known_error": "Only two deep acceptors' levels were checked, which were 0.06 and 0.13 eV deeper than measured."}}, "run_times": {"this_property": ["Our DFT code, r²SCAN single point (8 atoms, 60 k-points): 10 s on 4 vCPUs (AMD EPYC).", "Our DFT code, HSE06 single point with band energies (8 atoms, 60 k-points, bands at 3 k-points): 53 s on 16 vCPUs (AMD EPYC).", "Our DFT code, r²SCAN single point with band energies (8 atoms, 128 k-points, bands at 4 k-points): 16 s on 4 vCPUs (AMD EPYC).", "Our DFT code, r²SCAN DFPT Γ-point phonons, permittivity and Born charges with their ground state (8 atoms, 100 k-points, further k-points of its own for the field's response): 38 s on 16 vCPUs (AMD EPYC).", "pydefect, finite-size charge corrections, 8 runs: 2 s each on 4 vCPUs (AMD EPYC), summing to 16 s.", "Its runs, timed or not, include those on the perfect crystal, and the semilocal search for the defect's structures."]}}